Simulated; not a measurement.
{"formula": "YGa2", "space_group": "P6/mmm", "property": "Raman spectrum", "method": {"name": "harmonic modes at Γ, from force constants by perturbation theory in r²SCAN", "program": "The DFT code, with our own scripts for the modes and their symmetries", "known_error": "In our tests on 8 metals, half of 23 measured Raman lines were met within 2.1%, but three were 13 to 15% off."}, "notes": ["The lines' areas aren't calculated.", "The k-points can move a metal's low modes far: in our tests a denser mesh raised one by half in one metal, and made a large imaginary one real in another."], "caution": "Some of these results are doubtful; see the notes after them.", "values": {"lines_allowed_by_symmetry": 1, "strongest_line_cm-1": 275, "strongest_line_percent_of_area": null, "strongest_line_efficiency_1e-9_per_cm_per_sr": null, "total_efficiency_1e-9_per_cm_per_sr": null, "lines": [{"frequency_cm-1": 275, "symmetry": "E2g", "kinetic_energy_and_motion": "Ga 100%"}], "optical_modes_by_where_symmetry_allows_them": {"Raman": "E2g", "infrared": "A2u + E1u", "neither Raman nor infrared": "B1g"}}, "structure": {"cell": {"a": 4.176, "c": 4.135}, "sites": [["Y", "1a", 0, 0, 0], ["Ga", "2d", "1/3", "2/3", 0.5]], "relaxed_in": "r²SCAN", "starting_structure": "a measured one from the Crystallography Open Database"}, "ground_state": {"method": "r²SCAN", "program": "dft", "energy_above_hull_meV_per_atom": 0, "magnetic_order": "none"}, "notes_on_the_results": {"notes": ["In r²SCAN the crystal has no gap, so any laser would be in resonance.", "A separate calculation of its harmonic spectrum, by frozen waves, found no imaginary mode at its own wavevectors.", "The remaining notes are on the crystal's structure and ground state.", "Learned potentials relaxed some other structures of this formula and put them higher, and DFT didn't calculate them, so one may still be lower."]}, "run_times": {"this_property": ["r²SCAN DFPT Γ-point phonons with their ground state (3 atoms, 16×16×16 k-mesh): 7.0 min on 4 vCPUs (Intel Xeon 6975P-C)."]}}